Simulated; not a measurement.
{"formula": "ScHfAl2", "space_group": "P4/mmm", "property": "optical response and colour of a metal", "method": {"name": "r²SCAN", "program": "dft", "known_error": "In our tests on 21 metals, its reflectance near 633 nm missed the measured one by 4 percentage points in the median, but by 19 to 28 in copper, TiN and AuAl₂, and in an earlier test by 38 in VN."}, "notes": ["The spectrum is that of independent particles, without local fields or spin–orbit coupling. The free electrons' damping isn't calculated, but taken as 0.1 eV. The transitions between bands are smeared by 0.1 eV, and their lifetimes, which would smooth peaks and dips, are left out.", "A reflectance is a flat surface's at normal incidence, and the colour is that of its mirror reflection in daylight. They and ε are means over polarisations. The film is free-standing and has that mean ε, and the sunlight is AM1.5G. The sphere is far smaller than the wavelength, and a value for a range is a mean over photon energy.", "These are the figures of the magnetic order that is given, and can change much with that order. The plasma energy and colour can be far off if the moments are false.", "The lowest plasmon is taken as the first energy at which ε₁ rises through zero with an ε₂ under 2, or under 5 if that zero is sharp. The strongest peak of energy loss can lie far higher. Over 8 eV ε₁ often grazes zero, so the plasmon can be many eV wide, and another zero could have counted. Its energy hasn't been tested against measurement."], "caution": "The crystal's structure or ground state is in some doubt; see the notes after the results.", "values": {"unscreened_plasma_energy_of_free_electrons_eV": 4.6, "least_unscreened_plasma_energy_over_polarisations_eV": 4.19, "polarisation_of_plasmon_and_onset": "across c", "lowest_plasmon_eV": 15.78, "interband_onset_eV": null, "reflectance_percent": {"450 nm": 49, "550 nm": 53, "633 nm": 52, "650 nm": 52}, "permittivity_at_633_nm": {"ε1": 1.0, "ε2": 19}, "interband_ε2": {"0.5 eV": 25, "0.75 eV": 22, "1 eV": 37, "1.25 eV": 27, "1.5 eV": 17, "2 eV": 19, "3 eV": 12, "5 eV": 8.4}, "colour_CIELAB": {"L*": 77, "a*": -1, "b*": 4, "C*": 4}, "sunlight_absorbed_by_an_opaque_piece_percent": 43, "daylight_through_a_10_nm_film_percent": 25, "width_of_hyperbolic_range_eV": 0.0, "absorption_of_a_small_sphere_in_water_um2_per_um3": {"400 to 700 nm": 16, "700 to 1350 nm": 6.3}, "mean_interband_ε2_from_800_to_2500_nm": 26}, "structure": {"cell": {"a": 4.259, "c": 4.184}, "sites": [["Sc", "1a", 0, 0, 0], ["Hf", "1c", 0.5, 0.5, 0], ["Al", "2e", 0, 0.5, 0.5]], "relaxed_in": "r²SCAN", "starting_structure": "a calculated one from the Alexandria database"}, "ground_state": {"method": "r²SCAN", "program": "dft", "energy_above_hull_meV_per_atom": 86, "magnetic_order": "antiferromagnetic"}, "notes_on_the_results": {"notes": ["The free electrons' plasma energy is 4.60 eV (4.8 across c and 4.2 along c). The plasmon is given for light polarised across c, where the crystal conducts best. That polarisation's ε₁ first rises through zero at 1.58 eV, but with an ε₂ of 16 that is too damped to count as a plasmon. The lowest zero that is sharp, or has little loss, is the plasmon at 15.78 eV.", "Up to 8 eV, the mean ε₂ of the transitions between bands has a local peak of 37 at 1.0 eV. For light polarised across c, the ε₂ of the transitions between bands is already over 1 at 0.3 eV, the lowest energy that is looked at, so no onset is given. A clear window, in which it stays under 1 just above the plasmon, is looked for only where the plasmon lies under 5 eV.", "The absorption of a small sphere of it in water has no strong, clear peak between 0.5 and 5 eV, but rises to 58 μm² per μm³ by 5 eV. The sphere's plasmon needs ε₁ near −3.5 and a small ε₂.", "From 5.07 eV to 6.24 eV, ε₁ is negative for one polarisation and positive for another, and that is the widest of several such stretches. But to count as hyperbolic it has to be larger in size than ε₂ in both, and no such range is 0.05 eV wide. Within that stretch it comes nearest at 5.36 eV, where ε is −4.0 + 9.6i across c and 1.2 + 6.8i along c.", "The remaining notes are on the crystal's structure and ground state.", "DFT often gives a metal weak moments that the real one lacks, so this one's may not be real."]}, "run_times": {"this_property": ["r²SCAN single point with independent-particle optics (8 atoms, 1,440 k-points, 720-point k-mesh for the optics, 109 bands, k·p interpolation between the k-points, spin-polarised): 57 s on 16 vCPUs (Intel Xeon)."]}}